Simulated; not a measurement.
{"formula": "BiCuIrO6", "space_group": "Pc", "property": "effective masses", "method": {"name": "r²SCAN without spin–orbit coupling or phonons, as the bare bands' conductivity masses, averaged over each edge's carriers at 300 K", "program": "The DFT code and BoltzTraP2 26.3.1", "known_error": "We have no test on magnets or on bands as narrow as its holes', whose masses depend strongly on the functional, and whose real carriers often hop as small polarons."}, "notes": ["A carrier's mass is the harmonic mean over directions.", "The distance to the next band is the least at one k-point, among the states within 0.1 eV of the edge.", "Spin–orbit coupling on its heavy atoms can change the masses markedly.", "The moments are held in their order, which a real crystal may have lost at 300 K. Another order, even of nearly the same energy, can halve or double a heavy mass.", "The remaining notes are on the crystal's structure and ground state.", "r²SCAN binds monovalent Cu in oxides too weakly against divalent Cu and the metal, by about 0.1 eV for each Cu atom in our test against measurement. So it makes Cu₂O unstable against CuO and Cu, though the real one is stable.", "The ground state's band edges weren't searched for again with spin–orbit coupling, so its gap with that may be too wide. The ground state's two gaps alone don't show whether spin–orbit coupling has inverted the bands.", "The magnetic orders were compared without spin–orbit coupling, which is strong on Ir, and can change which is lowest.", "r²SCAN can choose the wrong magnetic order, or give one to a crystal that really has none."], "caution": "Some of these results are doubtful; see the notes after them.", "values": {"electron_mass_mₑ": 1.0, "electron_masses_by_direction_mₑ": {"at 6° from the normal to the ab plane": 0.85, "at 6° from a": 0.95, "along b": 1.5}, "electron_density_of_states_mass_mₑ": 0.93, "effective_density_of_conduction_states_at_300_K_per_cm3": 2.3e+19, "distance_to_the_next_conduction_band_of_its_spin_eV": 0.02, "hole_mass_mₑ": 3.9, "hole_masses_by_direction_mₑ": {"at 13° from the normal to the bc plane": 1.8, "at 13° from c": 7.7, "along b": 10}, "hole_density_of_states_mass_mₑ": 7.8, "effective_density_of_valence_states_at_300_K_per_cm3": 5.5e+20, "distance_to_the_next_valence_band_of_its_spin_eV": 0.0}, "structure": {"cell": {"a": 4.66, "b": 4.646, "c": 10.649, "beta": 114.87}, "sites": [["Bi", "2a", 0, 0.2425, 0], ["Cu", "2a", 0.3293, 0.2516, 0.3308], ["Ir", "2a", 0.6625, 0.26, 0.6686], ["O", "2a", 0.0014, 0.4576, 0.82], ["O", "2a", 0.3199, 0.0828, 0.5014], ["O", "2a", 0.366, 0.4514, 0.1745], ["O", "2a", 0.6209, 0.0515, 0.8204], ["O", "2a", 0.6727, 0.455, 0.5073], ["O", "2a", 0.9544, 0.0221, 0.1684]], "relaxed_in": "r²SCAN", "starting_structure": "a calculated one from the Alexandria database"}, "ground_state": {"method": "r²SCAN", "program": "dft", "energy_above_hull_meV_per_atom": 54, "magnetic_order": "antiferromagnetic"}, "notes_on_the_results": {"notes": ["The gap of these bands, 0.13 eV, is well under HSE06's, 1.17, but HSE06 can overstate the gaps of such compounds, so either may be the nearer.", "The real crystal may be a metal, without these band edges.", "The magnetic cell is twice as large as the crystal's primitive cell. That folds the bands, so the next band can be the same one, brought from another wavevector.", "The remaining notes are on the crystal's structure and ground state.", "The crystal's relaxation began in space group P4_2nm with 18 atoms in the primitive cell, and didn't keep that symmetry.", "Against the structure on which the magnetic orders were first compared, the lowest one's relaxation strains the crystal by up to 1.3% and shifts atoms by up to 0.14 Å.", "Without a U, the gap in r²SCAN of a compound with moments on an open d shell can be several times too narrow."]}, "run_times": {"this_property": ["r²SCAN single point with band energies, 9 runs (36 atoms, 256 k-points, spin-polarised): from 2.0 min (bands at 1 k-point) to 10 min (bands at 279 k-points) on 16 vCPUs (Intel Xeon), summing to 54 min.", "BoltzTraP2, band interpolation and Boltzmann transport (36 atoms, 20 bands, 681 irreducible k-points): 22 s on 4 vCPUs (AMD EPYC).", "Together these used 14 vCPU-hours."]}}